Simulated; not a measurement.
{"formula": "ScV3O9", "space_group": "C2/c", "property": "Raman spectrum", "method": {"name": "harmonic modes at Γ, from force constants, Born charges and Raman tensors by perturbation theory in r²SCAN, with Placzek's formula for a powder's areas at 532 nm and 300 K, off resonance", "program": "The DFT code, with our own scripts for the modes, their symmetries and their areas", "known_error": "In our tests on 40 insulators, half of 110 measured Raman lines were met within 1.4%, and nine in ten within 7%; the line of largest area was the one that is measured strongest in 8 of 10 crystals (whose spectra we took from memory), and no efficiency was set against a measured one."}, "notes": ["Strongest means of largest area. Widths aren't calculated, and a narrow line may stand taller.", "Only a few kinds of bond are examined in naming a mode's motion, so it may also stretch others.", "The remaining notes are on the crystal's structure and ground state.", "In our tests on thirteen oxides of pentavalent V, the gap in r²SCAN was from 13% narrower than the measured one to 30% wider, and more often wider."], "caution": "Some of these results are doubtful; see the notes after them.", "values": {"lines_allowed_by_symmetry": 33, "strongest_line_cm-1": 1011, "strongest_line_percent_of_area": 26, "strongest_line_efficiency_1e-9_per_cm_per_sr": 410, "total_efficiency_1e-9_per_cm_per_sr": 1600, "lines": [{"frequency_cm-1": 64, "symmetry": "Bg", "area_percent_of_strongest": "<1", "kinetic_energy_and_motion": "O 59%, V 41%"}, {"frequency_cm-1": 111, "symmetry": "Bg", "area_percent_of_strongest": 5, "kinetic_energy_and_motion": "O 94%"}, {"frequency_cm-1": 130, "symmetry": "Ag", "area_percent_of_strongest": "<1", "kinetic_energy_and_motion": "O 62%, V 38%"}, {"frequency_cm-1": 148, "symmetry": "Bg", "area_percent_of_strongest": 3, "kinetic_energy_and_motion": "O 70%, V 30%"}, {"frequency_cm-1": 153, "symmetry": "Ag", "area_percent_of_strongest": 5, "kinetic_energy_and_motion": "O 84%, V 16%"}, {"frequency_cm-1": 161, "symmetry": "Bg", "area_percent_of_strongest": 3, "kinetic_energy_and_motion": "O 69%, V 31%"}, {"frequency_cm-1": 184, "symmetry": "Ag", "area_percent_of_strongest": 10, "kinetic_energy_and_motion": "O 63%, V 37%"}, {"frequency_cm-1": 186, "symmetry": "Bg", "area_percent_of_strongest": 4, "kinetic_energy_and_motion": "O 68%, V 32%"}, {"frequency_cm-1": 217, "symmetry": "Ag", "area_percent_of_strongest": 4, "kinetic_energy_and_motion": "O 82%, V 18%"}, {"frequency_cm-1": 236, "symmetry": "Bg", "area_percent_of_strongest": 3, "kinetic_energy_and_motion": "O 95%"}, {"frequency_cm-1": 248, "symmetry": "Ag", "area_percent_of_strongest": 8, "kinetic_energy_and_motion": "O 88%"}, {"frequency_cm-1": 262, "symmetry": "Bg", "area_percent_of_strongest": "<1", "kinetic_energy_and_motion": "O 78%, V 22%"}, {"frequency_cm-1": 264, "symmetry": "Ag", "area_percent_of_strongest": 4, "kinetic_energy_and_motion": "O 83%, V 17%"}, {"frequency_cm-1": 278, "symmetry": "Ag", "area_percent_of_strongest": 16, "kinetic_energy_and_motion": "O 83%, V 17%"}, {"frequency_cm-1": 287, "symmetry": "Bg", "area_percent_of_strongest": 6, "kinetic_energy_and_motion": "O 62%, V 38%"}, {"frequency_cm-1": 301, "symmetry": "Bg", "area_percent_of_strongest": 1, "kinetic_energy_and_motion": "O 85%"}, {"frequency_cm-1": 326, "symmetry": "Ag", "area_percent_of_strongest": 15, "kinetic_energy_and_motion": "O 98%"}, {"frequency_cm-1": 326, "symmetry": "Bg", "area_percent_of_strongest": 25, "kinetic_energy_and_motion": "O 74%, V 26%"}, {"frequency_cm-1": 361, "symmetry": "Ag", "area_percent_of_strongest": 11, "kinetic_energy_and_motion": "O 84%, V 16%"}, {"frequency_cm-1": 372, "symmetry": "Ag", "area_percent_of_strongest": 16, "kinetic_energy_and_motion": "O 88%"}, {"frequency_cm-1": 411, "symmetry": "Bg", "area_percent_of_strongest": "<1", "kinetic_energy_and_motion": "O 79%, V 21%"}, {"frequency_cm-1": 476, "symmetry": "Ag", "area_percent_of_strongest": 8, "kinetic_energy_and_motion": "V 54%, O 46%"}, {"frequency_cm-1": 481, "symmetry": "Bg", "area_percent_of_strongest": 4, "kinetic_energy_and_motion": "V 62%, O 38%"}, {"frequency_cm-1": 520, "symmetry": "Ag", "area_percent_of_strongest": 1, "kinetic_energy_and_motion": "V 76%, O 24%"}, {"frequency_cm-1": 570, "symmetry": "Bg", "area_percent_of_strongest": "<1", "kinetic_energy_and_motion": "V 75%, O 25%"}, {"frequency_cm-1": 759, "symmetry": "Bg", "area_percent_of_strongest": 15, "kinetic_energy_and_motion": "O 75%, V 25%; stretches V–O"}, {"frequency_cm-1": 815, "symmetry": "Ag", "area_percent_of_strongest": 8, "kinetic_energy_and_motion": "O 71%, V 29%; stretches V–O"}, {"frequency_cm-1": 876, "symmetry": "Bg", "area_percent_of_strongest": 62, "kinetic_energy_and_motion": "O 67%, V 33%; stretches V–O"}, {"frequency_cm-1": 879, "symmetry": "Ag", "area_percent_of_strongest": 40, "kinetic_energy_and_motion": "O 66%, V 34%; stretches V–O"}, {"frequency_cm-1": 982, "symmetry": "Bg", "area_percent_of_strongest": 1, "kinetic_energy_and_motion": "O 86%; stretches V–O"}, {"frequency_cm-1": 986, "symmetry": "Ag", "area_percent_of_strongest": 5, "kinetic_energy_and_motion": "O 95%; stretches V–O"}, {"frequency_cm-1": 1011, "symmetry": "Ag", "area_percent_of_strongest": 100, "kinetic_energy_and_motion": "O 84%, V 16%; stretches V–O"}, {"frequency_cm-1": 1037, "symmetry": "Bg", "area_percent_of_strongest": "<1", "kinetic_energy_and_motion": "O 74%, V 26%; stretches V–O"}], "optical_modes_by_where_symmetry_allows_them": {"Raman": "16Ag + 17Bg", "infrared": "21Au + 21Bu"}, "mean_electronic_permittivity": 3.72}, "structure": {"cell": {"a": 14.39, "b": 7.134, "c": 10.293, "beta": 125.99}, "sites": [["Sc", "4c", 0.25, 0.25, 0], ["V", "4e", 0, 0.4683, 0.25], ["V", "8f", 0.1172, 0.1023, 0.1774], ["O", "4a", 0, 0, 0], ["O", "8f", 0.0698, 0.3236, 0.1935], ["O", "8f", 0.0976, 0.3986, 0.9019], ["O", "8f", 0.1575, 0.0309, 0.8341], ["O", "8f", 0.2251, 0.1281, 0.1627]], "relaxed_in": "r²SCAN", "starting_structure": "a calculated one from the Alexandria database"}, "ground_state": {"method": "r²SCAN", "program": "dft", "energy_above_hull_meV_per_atom": 0, "magnetic_order": "none"}, "notes_on_the_results": {"notes": ["In the vibration at 1011 cm⁻¹, with the largest move of an atom taken as 0.1 Å, the first-order changes of length include −0.04 to +0.12 Å for V–O (1.65 to 1.77 Å long, and changing most at 1.65) and −0.09 to −0.06 Å for Sc–O (2.09 to 2.11 Å long, and changing most at 2.09).", "For the three strongest lines, the sites with at least 15% of the kinetic energy are: O3 (39%), O4 (23%) and O5 (20%) in the Ag line at 1011 cm⁻¹; O3 (42%) and V1 (22%) in the Bg line at 876 cm⁻¹; V2 (34%), O4 (33%) and O5 (33%) in the Ag line at 879 cm⁻¹. An element's sites are numbered in the structure's order.", "With a least direct gap of only 3.01 eV in r²SCAN, the Raman strengths are rough, and in our test a gap of 1.2 eV gave ZnO the wrong strongest line. They grow fast as a gap narrows, so any error in the gap shows in them, and a laser of 2.33 eV that is near the real gap, or above it, gives other strengths, by resonance.", "In its harmonic spectrum, by frozen waves, a mode at Γ or on the zone's boundary is too soft, beside the calculation's noise, to be sure of its frequency or that it's real."]}, "run_times": {"this_property": ["r²SCAN DFPT Γ-point phonons, permittivity and Born charges with their ground state (26 atoms, 24 k-points, further k-points of its own for the field's response): 57 s on 16 vCPUs (AMD EPYC).", "r²SCAN DFPT Raman tensors and χ⁽²⁾ with their ground state (26 atoms, 18 k-points, further k-points of its own for the field's response): 87 s on 16 vCPUs (Intel Xeon).", "Together these used 38 vCPU-minutes."]}}